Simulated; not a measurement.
{"formula": "KCl", "space_group": "Fm-3m", "property": "the bulk modulus, at the volume where the RPA's energy is least", "method": {"name": "the RPA on the bulk modulus, starting from the crystal as relaxed in r²SCAN+rVV10", "program": "VASP 6.6.1; our DFT code", "by_quantity": ["bulk modulus: RPA"], "in_general": "Exact exchange plus correlation in the random-phase approximation (RPA), on r²SCAN's orbitals, at five volumes, without vibrations. The ground state's own method gives the curve's shape. Against measurements listed by Goldzak et al. (2022) and Levämäki et al. (2014), it missed on average by 2% for seven simple insulators, 4% for ten nonmagnetic transition metals and 7% for five soft metals. r²SCAN missed by 3, 8 and 6%. VASP gives the exchange and correlation energies, or our DFT code for a soft metal, and in a check the other repeats them. Our own scripts choose the cells, combine and extrapolate the runs, and fit the curve.", "caveats": ["The error is judged from the energies' scatter and their changes with the settings, and from the error of the volume, on which a modulus depends steeply. It leaves out the RPA's own error."]}, "notes": ["VASP calculated the energy by the RPA, with exact exchange, on r²SCAN's orbitals, at 24.80, 27.41, 30.29, 33.47 and 36.99 Å³ per atom.", "The error is judged from the energies' scatter and their changes with the settings, and from the error of the volume, on which a modulus depends steeply. It leaves out the RPA's own error. The calculations went as far as 125 k-points."], "values": {"bulk_modulus_by_the_RPA_in_GPa": 21}, "structure": {"cell": {"a": 6.234}, "sites": [["K", "4a", 0, 0, 0], ["Cl", "4b", 0.5, 0.5, 0.5]], "relaxed_in": "r²SCAN+rVV10", "starting_structure": "a measured one from the Crystallography Open Database"}, "notes_on_the_results": {"notes": ["Bulk modulus by the RPA: 21 ± 2 GPa, at zero pressure and without vibrations. That is at 30.42 Å³ per atom, where its energy is least.", "From the same cells r²SCAN+rVV10 gives 21 GPa, at its own 30.29 Å³ per atom.", "At those volumes the RPA's energy lies 102, 24, 0, 16 and 63 meV per atom above the lowest of them, and r²SCAN+rVV10's figures are 97, 22, 0, 18 and 65.", "r²SCAN+rVV10's curve is scaled and tilted to fit the RPA's energies, which scatter about it by under 0.1 meV per atom. The symmetry is kept, so nothing here tests whether the crystal is stable."], "on_the_method": {"uncertainty_of_the_calculation": {"bulk modulus": "1.6 GPa"}}}, "run_times": {"this_calculation": ["Our DFT code, r²SCAN+rVV10 relaxation in a fixed cell, 5 runs (2 atoms, 9×9×9 k-mesh, 1 step): 3 to 10 s each on 4 vCPUs, summing to 28 s."]}}